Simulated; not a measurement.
{"formula": "Mg2Rh5B2As", "space_group": "P4/mbm", "property": "Bader charges", "method": {"name": "r²SCAN, with Bader's analysis of the density", "program": "our DFT code", "known_error": "In our tests on over 100 crystals, our DFT code's and VASP's mean charges of an element differed by 0.01 e in the median, and by about 0.3 e at most, in perchlorates, where our DFT code's match a calculation with all the electrons."}, "notes": ["Sites are numbered by element in the order of the structure's list, and are given only where an element's atoms differ by 0.05 e or more.", "A Bader charge is not an oxidation state: in a salt it's usually smaller, and in an alloy it also counts how the atoms share the space.", "Our own script averages the atoms' charges, and gives any maximum of the density on a bond between two like atoms of a non-metal or metalloid to those atoms.", "Electrons between the atoms, as in an electride, count as an atom's unless the density has a maximum there."], "values": {"mean_charges_e": {"Mg": 1.64, "Rh": -0.62, "B": -0.06, "As": -0.08}, "charges_of_unlike_sites_e": {"Rh1": -0.7, "Rh2": -0.6}, "mean_basin_volumes_Å3": {"Mg": 5.3, "Rh": 17.6, "B": 7.5, "As": 14.6}}, "structure": {"cell": {"a": 9.319, "c": 2.949}, "sites": [["Mg", "4g", 0.1738, 0.6738, 0], ["Rh", "2c", 0, 0.5, 0.5], ["Rh", "8j", 0.0736, 0.2143, 0.5], ["B", "4g", 0.3749, 0.8749, 0], ["As", "2a", 0, 0, 0]], "relaxed_in": "r²SCAN", "starting_structure": "a calculated one from the Open Quantum Materials Database"}, "ground_state": {"method": "r²SCAN", "program": "our DFT code", "energy_above_hull_meV_per_atom": 0, "magnetic_order": "none"}, "run_times": {"this_property": ["Our DFT code, r²SCAN single point with Bader charges (20 atoms, 352 k-points): 33 s on 16 vCPUs (Intel Xeon)."]}}